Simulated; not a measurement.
{"formula": "Zr5AgIn3", "space_group": "P6_3/mcm", "property": "plasma frequency and Fermi velocity", "method": {"name": "r²SCAN", "program": "The DFT code and BoltzTraP2 26.3.1", "known_error": "In our tests on 28 metals, its plasma frequencies missed the measured ones by 13% in the median and were mostly too high, most of all in the magnets Fe and FeSn, at 1.7 and 2.6 times the measured."}, "notes": ["BoltzTraP2 interpolated the bands from 5632 irreducible k-points. The sums over the Fermi surface are at 300 K, without spin–orbit coupling. The plasma frequency is Drude's, unscreened. All electrons are taken to have one mean free path λ, which isn't calculated. Correlations that make electrons heavier are left out."], "values": {"plasma_frequency_eV": 2.82, "rms_fermi_velocity_1e5_m_per_s": 2.65, "resistivity_times_mean_free_path_1e-16_ohm_m2": 18.4, "lowest_plasma_frequency_eV": 2.09, "highest_plasma_frequency_eV": 3.88, "resistivity_times_mean_free_path_along_best_axis_1e-16_ohm_m2": 9.99, "resistivity_times_mean_free_path_along_worst_axis_1e-16_ohm_m2": 31.6}, "structure": {"cell": {"a": 8.759, "c": 5.948}, "sites": [["Zr", "4d", "1/3", "2/3", 0], ["Zr", "6g", 0.2986, 0, 0.25], ["Ag", "2b", 0, 0, 0], ["In", "6g", 0.6355, 0, 0.25]], "relaxed_in": "r²SCAN", "starting_structure": "a calculated one from the Materials Project"}, "ground_state": {"method": "r²SCAN", "program": "dft", "energy_above_hull_meV_per_atom": 30, "magnetic_order": "none"}, "notes_on_the_results": {"notes": ["The plasma frequency is 2.09 eV in the ab plane and 3.88 along c, with a root mean square of 2.82.", "The resistivity times λ is 31.6 × 10⁻¹⁶ Ω m² in the ab plane and 9.99 along c, with a harmonic mean of 18.4."]}, "run_times": {"this_property": ["r²SCAN single point with band energies, 18 runs (18 atoms, 175 k-points): from 11 s (bands at 30 k-points) to 95 s (bands at 1,127 k-points) on 16 vCPUs, summing to 17 min.", "BoltzTraP2, band interpolation and Boltzmann transport, 6 runs (18 atoms, 10 bands): from 4 s (30 irreducible k-points) to 49 s (2,093 irreducible k-points) on 4 vCPUs (AMD EPYC), summing to 75 s.", "BoltzTraP2, band interpolation and Boltzmann transport (18 atoms, 10 bands, 5,632 irreducible k-points): 6.3 min on 32 vCPUs (AMD EPYC).", "Together these used 7.9 vCPU-hours."]}}